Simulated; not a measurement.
{"film": "amorphous In–Ga–Zn oxide (In:Ga:Zn = 1:2:1)", "defect": "an oxygen vacancy", "method": "Plane-wave PAW DFT in VASP 6.6.1, with the potentials In_d, Ga_d_GW, Zn, O and H, at 450 eV, in a periodic amorphous cell of about 72 metal atoms, made self-consistent at the one k-point (¼, ¼, ¼). Each run begins with a rough one in PBEsol, which in a charged cell gives a BRMIX warning, as it starts from neutral atoms. Every run is a single point at a structure that r²SCAN relaxed in our DFT code, in a cell that a learned potential had quenched. A defect's structure is a minimum from a search about one site. It needn't be the lowest there, nor its charge the stable one. The cell has one defect for about 100 O, and a uniform background cancels any charge. Its O are matched to the perfect film's by the least movement, which also names any vacant site, and a distance from the defect is from the nearest of that site and its H. The O K edge is the absorption of X-rays by one O's 1s electron, in the dipole approximation, as the mean of three polarisations. The cell is made self-consistent, without spin, with a whole 1s electron or half of one taken from that O and from the cell, in the meta-GGA r²SCAN or LAK. With that density held, the empty levels are found at four special k-points. A line's energy is its level, plus the cost in total energy of the whole hole in the same functional, plus one constant for each method, which puts crystalline ZnO's highest peak at 537.6 eV, the median of seven published spectra, which span 1.1 eV. Lines are Gaussians, 1 eV wide at half height, and there are no vibrations or excitations of a second electron. Everything is for 528 to 548 eV. The edge is where the cross-section first reaches 0.25 Mb, the mean energy is weighted by it, and a peak is a maximum that stands out by 3% of the highest. An initial-state shift is the depth of r²SCAN's 1s level with no hole, less the mean in the perfect cell. For that, the levels of the half of the atoms that lie furthest from the defect are aligned with the perfect cell's. The O is the hydroxyl's, or at a vacancy the one within 4 Å whose level the vacancy changes most, up or down. It's compared with the O at the same site of the perfect film. A film's spectrum would be the mean over all its O. The initial-state shifts aren't corrected for the charged defect's periodic images or background. In, Ga and Zn count as bonded to O within 2.65, 2.35 and 2.5 Å, and to H within 2.45, 2.2 and 2.25, and H to O within 1.3.", "film's_making": "The film is modelled by 8 cubic, periodic and stoichiometric cells of 171 atoms, with no surface and no hydrogen of their own. A learned potential cooled each from a melt, at 10 K/ps from 1,900 to 700 K, at no pressure. r²SCAN relaxed the cells to zero pressure, though a cube keeps a shear stress of about 1 GPa, and aged them: it put a vacancy (neutral, and +2) or a proton at each O, or a hydride beside each metal atom, relaxed, undid that and relaxed again, and kept any form that was over 0.04 eV lower with no O–O or metal–metal bond. A wider search can still find lower ones. A sputtered or ALD film isn't made so, and its structure may differ.", "known_errors": "At three sites in r²SCAN with a whole hole, a 3×3×3 mesh in place of the four k-points changed the cross-section by 1% on average, and moved the edge and peaks by at most 0.1 eV, though a faint peak can come or go. No larger cell was tried, and no second code has repeated a spectrum.", "lab_check": "Six measured peaks of crystalline β-Ga₂O₃, In₂O₃ and Mg(OH)₂ were compared with our nearest ones. On the scale that we had fixed beforehand, from the highest peaks of ZnO and MgO, r²SCAN's with a whole hole were 1.0 eV off on average, or 30% of the peaks' spacing, which misses our bar of 15%. That matched different peaks of MgO, so after seeing the spectra we set the scale here on ZnO alone. On it the miss is 0.5 eV (15%) with a whole hole in either functional, which is no fresh test. Half a hole does as well on the oxides, but gives no separate first peak in the hydroxide. The heights weren't checked, and we found no measured spectrum of a film like these or of a defect.", "series": "O K edges: oxygen vacancies in amorphous In–Ga–Zn oxide (In:Ga:Zn = 1:2:1)", "cell": {"name": "cell 5, site 157", "atoms_with_no_defect": "In18 Ga36 Zn18 O99", "side_Å": 13.03, "film's_density_g/cm³": 5.66}, "charge": "+2", "metals_about_the_vacant_site_in_the_perfect_film": "In2GaZn", "atoms_within_4_Å_of_the_defect_or_described_below,_by_their_numbers_in_this_cell,_xyz_in_Å": "the vacant site: 0.00 0.00 0.00; In 13: 0.69 -2.18 -0.52; In 2: 1.23 0.19 2.15; Ga 33: -0.35 0.49 -2.44; Zn 68: -1.64 1.90 0.38; O 103: -0.14 -1.32 -2.28; O 132: -1.54 1.57 -1.48; O 147: 1.18 -1.85 1.59; O 166: 1.29 1.28 -2.01; O 165: -2.60 0.58 1.25; O 154: 2.70 0.98 0.95; O 149: 2.66 -1.53 -0.70; O 168: -1.29 -2.97 -0.59; In 7: 3.13 0.47 -1.00; O 134: -0.38 -0.46 3.40; O 74: 0.78 2.18 2.68; O 161: -2.14 -2.10 2.05; Ga 19: -2.14 -0.04 2.96; O 145: -0.82 3.48 0.91; Ga 28: -2.82 -2.51 0.34; O 87: -3.67 -1.20 -0.65", "O": "atom 147", "is": "the most changed O within 4 Å", "neighbours_(and_how_many_O_each_metal_has)": "In at 2.12 Å (5 O), In at 2.18 Å (5 O), In at 2.19 Å (5 O), In at 2.23 Å (6 O)", "from_the_defect_Å": 2.71, "in_the_perfect_film": "In at 2.10 Å (5 O), In at 2.14 Å (6 O), In at 2.19 Å (6 O), In at 2.23 Å (6 O)", "moved_from_there_Å": 0.21, "initial-state_shift_in_r²SCAN_eV": 0.76, "of_which_the_change_from_the_perfect_film_eV": 0.75, "absorption_in_the_perfect_film": {"cross-section_in_Mb_at_every_0.5_eV_from_528_eV": {"r²SCAN, whole hole": "0.00 0.00 0.00 0.00 0.00 0.02 0.06 0.16 0.33 0.60 0.88 1.19 1.32 0.96 0.53 0.47 0.55 0.55 0.57 0.56 0.53 0.62 0.76 0.82 0.77 0.70 0.64 0.57 0.50 0.42 0.36 0.31 0.28 0.28 0.26 0.24 0.23 0.25 0.26 0.27 0.29", "r²SCAN, half a hole": "0.00 0.00 0.00 0.00 0.01 0.04 0.10 0.20 0.35 0.56 0.84 1.29 1.45 0.99 0.67 0.70 0.68 0.64 0.62 0.57 0.60 0.73 0.90 0.97 0.94 0.92 0.87 0.78 0.65 0.54 0.44 0.38 0.37 0.34 0.30 0.28 0.29 0.30 0.29 0.30 0.35", "LAK, whole hole": "0.00 0.00 0.00 0.00 0.00 0.03 0.08 0.18 0.33 0.58 0.85 1.16 1.29 0.94 0.54 0.49 0.54 0.54 0.55 0.52 0.51 0.58 0.70 0.77 0.73 0.68 0.63 0.57 0.50 0.41 0.35 0.30 0.28 0.28 0.26 0.23 0.23 0.25 0.26 0.27 0.30"}, "peaks_in_eV_(and_Mb)": {"r²SCAN, whole hole": "533.9 (1.33), 537.2 (0.58), 539.4 (0.82)", "r²SCAN, half a hole": "533.8 (1.48), 535.6 (0.71), 539.5 (0.97)", "LAK, whole hole": "533.9 (1.30), 537.0 (0.55), 539.5 (0.77)"}, "edge_eV": {"r²SCAN, whole hole": 531.8, "r²SCAN, half a hole": 531.7, "LAK, whole hole": 531.77}, "mean_energy_eV": {"r²SCAN, whole hole": 538.21, "r²SCAN, half a hole": 538.4, "LAK, whole hole": 538.19}}, "absorption_with_the_defect": {"cross-section_in_Mb_at_every_0.5_eV_from_528_eV": {"r²SCAN, whole hole": "0.00 0.00 0.00 0.00 0.01 0.06 0.16 0.29 0.68 1.00 0.96 0.91 0.89 0.82 0.67 0.50 0.46 0.49 0.47 0.47 0.53 0.57 0.62 0.66 0.66 0.65 0.67 0.63 0.56 0.48 0.42 0.38 0.33 0.28 0.28 0.29 0.28 0.29 0.28 0.27 0.27", "r²SCAN, half a hole": "0.00 0.00 0.00 0.00 0.02 0.09 0.20 0.39 0.74 0.95 0.98 1.06 1.10 1.01 0.79 0.65 0.61 0.54 0.51 0.55 0.61 0.68 0.72 0.74 0.74 0.80 0.88 0.83 0.70 0.59 0.53 0.45 0.36 0.35 0.35 0.35 0.35 0.33 0.31 0.29 0.30", "LAK, whole hole": "0.00 0.00 0.00 0.00 0.02 0.10 0.19 0.36 0.73 0.88 0.84 0.86 0.88 0.82 0.66 0.49 0.46 0.48 0.46 0.47 0.51 0.54 0.57 0.60 0.62 0.62 0.65 0.62 0.55 0.48 0.42 0.37 0.32 0.29 0.29 0.29 0.28 0.28 0.27 0.27 0.27"}, "peaks_in_eV_(and_Mb)": {"r²SCAN, whole hole": "532.6 (1.01), 541.0 (0.67)", "r²SCAN, half a hole": "533.9 (1.10), 541.1 (0.88)", "LAK, whole hole": "532.5 (0.88), 533.8 (0.88), 541.1 (0.65)"}, "edge_eV": {"r²SCAN, whole hole": 531.41, "r²SCAN, half a hole": 531.18, "LAK, whole hole": 531.26}, "mean_energy_eV": {"r²SCAN, whole hole": 538.16, "r²SCAN, half a hole": 538.24, "LAK, whole hole": 538.13}}, "change_from_the_perfect_film_eV": {"edge": {"r²SCAN, whole hole": -0.39, "r²SCAN, half a hole": -0.52, "LAK, whole hole": -0.51}, "mean energy": {"r²SCAN, whole hole": -0.04, "r²SCAN, half a hole": -0.17, "LAK, whole hole": -0.06}}, "run_times": ["r²SCAN ground state, with core levels and field gradients, in VASP, 2 runs (170 to 171 atoms): 551 to 663 s each on 16 vCPUs (AMD EPYC, Intel Xeon).", "r²SCAN single point with a core hole, and its absorption at that density, in VASP, 2 runs (170 to 171 atoms): 2,328 to 2,397 s each on 16 vCPUs (AMD EPYC).", "r²SCAN single point with half a core hole, and its absorption at that density, in VASP, 2 runs (170 to 171 atoms): 2,659 to 2,852 s each on 16 vCPUs (AMD EPYC).", "LAK single point with a core hole, and its absorption at that density, in VASP, 2 runs (170 to 171 atoms): 2,460 to 2,550 s each on 16 vCPUs (AMD EPYC, Intel Xeon).", "LAK ground state, with core levels and field gradients, in VASP, 2 runs (170 to 171 atoms): 712 to 1,013 s each on 16 vCPUs (AMD EPYC, Intel Xeon)."]}